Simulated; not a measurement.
{"material": "amorphous SiO₂/largely crystalline HfO₂ with an oxide layer of 50% B and 50% Ca, at 10.9×10¹⁴ cations/cm²", "family": "thinner and thicker dipole layers between amorphous silica and largely crystalline hafnia", "design": {"dopant": "B", "codopant": "Ca", "share": 50, "cations": 12}, "added_cations_1e14_per_cm2": {"B": 5.44, "Ca": 5.44}, "method": "Learned potentials made this structure. NEP89 quenched the two films, and PET-MAD relaxed them, and then, with every mass set to 25 u, melted the middle of the stack at 5000 K, held it at 3200 K for 4.5 ps, cooled it to 1400 K in 9 ps and then to 100 K, and relaxed it. r²SCAN at 500 eV (PAW, Γ point, dipole correction) then relaxed it for up to 12 steps, towards 0.12 eV/Å. Atoms tagged 0 stayed where the potentials put them, and those tagged 2 moved as one body. The undoped stacks' and crystalline oxides' values were calculated beforehand in the DFT code, with the same PAW files. A threshold shift is the vacuum step of a blank, which is the same stack with a layer of HfO₂, less this stack's. The blank's layer has as many cations as this one. What HSE06 adds to the blank is taken from a blank with eight. No cell was tested for whether bonds still join the silica to the hafnia.", "check_against_measurements": "At this dose the method failed its check. With La, Al and Y, mean shifts from the blank were 0.37 V off, where predicting no shift gives 0.29, though the three came out in the measured order. From the stack with no layer, which wasn't the check's zero, they were 0.20 V off. The measured values were interpolated or scaled from other doses, and the other elements and quantities are unchecked at this one. No measured shift was compared for B. No measured shift was compared for Ca.", "limits": "There is no silicon channel, gate metal or fixed charge, and the layer was put at the interface by hand. The potentials have no explicit long-range electrostatics. PET-MAD's energies favour large dipoles more than r²SCAN's do, so it probably exaggerates differences between layers. The slab's free faces can set its gap. The melt's height is fixed by an assumed volume for each oxide, which the added thickness mostly repeats.", "note": "This is one small glass. Its step scatters from glass to glass by 0.6 to 1.2 V, depending on the layer, so only the mean of many is a prediction. A state's shares are as the DFT code divides it among the atoms, and another division would give other shares.", "zero_of_the_shifts": "The blank only adds HfO₂ to HfO₂, which should shift nothing, yet its vacuum step lies 0.41 ± 0.05 V from that of the stack with no layer, for an unknown cause. So the zero of these shifts is unsure by about that much, and those from the blank were mostly more negative than the measured ones.", "threshold_shift_of_all_cells_V": {"mean": -0.853, "standard_error": 0.074, "cells": 128, "mean_from_the_stack_with_no_layer": -0.443}, "r2SCAN": {"vacuum_step_hafnia_less_silica_eV": 0.016, "slab_gap_eV": 3.602, "highest_filled_state_shares": {"O": 0.94, "Si": 0.0, "Hf": 0.05, "B": 0.01, "Ca": 0.0}, "lowest_empty_state_shares": {"O": 0.68, "Si": 0.16, "Hf": 0.09, "B": 0.03, "Ca": 0.04}, "threshold_shift_V": -1.855, "largest_force_left_eV_per_angstrom": 0.096, "dopants": {"B": {"effective_coordination_number": 3.14, "oxygen_bond_angstrom": 1.392, "share_of_its_oxygens_on_Si": 0.11, "share_of_its_oxygens_on_Hf": 0.78}, "Ca": {"effective_coordination_number": 5.15, "oxygen_bond_angstrom": 2.367, "share_of_its_oxygens_on_Si": 0.15, "share_of_its_oxygens_on_Hf": 0.81}}, "Si_O_Si_bridges": 46, "oxygens_on_one_Si": 4, "O_O_bonds": 0}, "structure_from_the_learned_potentials": {"cell_angstrom": [10.5, 10.5, 30.0], "elements": "O O O O O Si Si O O O O O O O Si O O Si O O O Si Si Si Si O O Si O O O Si O Si O O O O O O O Si O O O Si O Si O O Si Si O O Si O Si O O Si Si O O O Si O Si O O Si O Si O O O O Hf Hf O Hf Hf O O O O O O O O Hf O O Hf Hf O Hf O Hf Hf O O O Hf O Hf Hf O Hf O Hf O O O O Hf O Hf Hf O Hf O Hf O Hf O O O O O O O O O O O O O O O Hf Hf Hf O O O B O Ca O B O Ca O O O Ca B O B O O B O O Ca Ca O O O Ca B", "tags": "000100001100000111100001011101001111100100100110101111101101001110011110211212212211111222212122211111211222112122121222111211122212112221212112111111111111111111111111111", "positions_angstrom": [[8.595, 2.858, 5.377], [7.49, 2.323, 7.687], [4.572, 2.184, 7.971], [4.843, 6.345, 11.87], [8.938, 7.068, 8.628], [7.246, 3.088, 6.278], [4.482, 1.883, 6.382], [7.182, 4.684, 6.56], [8.008, 3.286, 11.972], [4.972, 0.09, 9.498], [0.291, 10.341, 8.041], [3.583, 8.041, 5.925], [9.866, 8.601, 6.335], [5.073, 6.066, 6.489], [10.054, 2.414, 5.979], [10.242, 4.682, 11.812], [2.174, 5.865, 12.167], [5.044, 1.703, 9.447], [4.011, 2.325, 10.525], [5.875, 2.416, 5.698], [7.478, 7.368, 6.526], [3.532, 6.531, 6.529], [8.811, 2.454, 8.609], [5.309, 7.806, 11.239], [6.568, 6.095, 7.063], [8.937, 3.74, 9.561], [2.491, 10.487, 10.408], [4.128, 2.367, 12.139], [2.935, 6.519, 8.049], [3.453, 4.947, 10.084], [10.207, 0.818, 5.641], [3.209, 9.513, 6.512], [3.872, 3.928, 12.535], [10.365, 8.916, 11.872], [1.195, 9.666, 12.419], [0.774, 1.712, 11.875], [8.991, 1.14, 9.514], [2.65, 5.409, 5.715], [6.499, 6.269, 8.684], [6.487, 2.122, 10.128], [4.184, 0.282, 6.137], [2.167, 3.931, 6.256], [1.016, 5.778, 9.787], [8.343, 9.506, 8.154], [10.048, 2.59, 7.589], [7.66, 6.777, 9.679], [5.673, 2.081, 12.652], [9.527, 10.202, 9.051], [8.111, 5.759, 10.837], [0.786, 3.398, 5.553], [3.613, 5.275, 11.665], [1.855, 0.569, 11.821], [9.939, 9.374, 10.373], [4.088, 8.283, 10.299], [0.752, 5.928, 11.383], [2.064, 4.099, 7.89], [3.626, 9.677, 9.6], [3.171, 1.183, 12.705], [1.741, 9.798, 5.917], [8.825, 4.335, 11.04], [8.673, 8.107, 7.359], [3.147, 9.31, 8.115], [0.073, 7.308, 11.822], [5.427, 8.892, 12.426], [8.183, 10.342, 13.384], [3.262, 2.797, 5.851], [2.335, 5.307, 8.961], [6.79, 7.861, 10.549], [7.759, 0.672, 12.052], [7.0, 2.032, 11.675], [9.126, 9.134, 12.899], [0.245, 10.005, 6.451], [3.9, 2.709, 24.557], [7.322, 0.034, 20.113], [4.435, 4.555, 18.731], [1.458, 2.708, 24.617], [5.744, 6.279, 15.18], [2.607, 4.458, 24.192], [9.107, 7.958, 22.603], [0.865, 9.913, 19.244], [0.019, 6.207, 23.093], [9.148, 9.713, 24.553], [4.893, 6.202, 20.984], [4.253, 1.955, 16.635], [9.759, 0.662, 18.64], [4.954, 9.71, 20.917], [1.681, 1.362, 19.51], [9.147, 2.712, 24.555], [6.706, 2.71, 24.61], [2.606, 0.958, 24.19], [6.387, 0.96, 22.792], [7.856, 2.818, 20.258], [7.853, 4.46, 24.184], [3.586, 4.451, 20.462], [1.458, 9.706, 24.616], [0.021, 2.71, 23.087], [9.11, 0.966, 22.599], [9.148, 0.638, 16.709], [3.601, 1.099, 20.568], [2.438, 9.51, 20.347], [2.476, 6.394, 20.136], [7.47, 10.16, 17.169], [2.606, 7.957, 24.193], [4.845, 2.694, 20.97], [0.803, 5.868, 19.084], [5.269, 6.21, 23.083], [6.383, 4.46, 22.793], [7.854, 7.959, 24.185], [6.796, 9.774, 14.113], [8.832, 1.135, 20.456], [3.859, 0.96, 22.605], [7.523, 8.139, 19.066], [6.707, 6.21, 24.608], [3.9, 9.712, 24.562], [8.94, 7.75, 20.466], [3.858, 7.964, 22.606], [3.777, 7.943, 20.523], [7.856, 0.96, 24.182], [1.135, 0.959, 22.801], [0.022, 9.708, 23.086], [10.308, 6.173, 20.972], [8.871, 4.462, 20.488], [1.539, 5.884, 17.225], [5.269, 2.71, 23.084], [10.161, 9.382, 16.262], [7.744, 6.079, 20.608], [10.479, 2.736, 20.798], [1.133, 4.46, 22.806], [1.46, 6.207, 24.623], [3.902, 6.21, 24.559], [10.072, 9.71, 20.891], [6.708, 9.711, 24.611], [3.956, 5.793, 15.728], [4.741, 8.083, 18.752], [9.104, 4.466, 22.6], [3.856, 4.464, 22.603], [9.148, 6.209, 24.564], [9.541, 4.995, 18.708], [1.135, 7.954, 22.804], [6.135, 9.675, 18.812], [5.268, 9.711, 23.087], [1.072, 6.086, 15.374], [1.574, 8.132, 15.44], [6.385, 7.961, 22.794], [10.17, 2.376, 16.109], [0.983, 8.995, 16.334], [5.196, 8.125, 14.652], [0.176, 2.836, 13.731], [1.649, 3.937, 19.349], [5.791, 8.91, 13.728], [2.407, 2.753, 21.144], [6.201, 1.114, 15.583], [1.738, 9.44, 17.404], [8.759, 0.771, 14.534], [4.572, 0.84, 18.794], [6.1, 6.108, 18.984], [8.588, 5.336, 14.851], [1.456, 4.39, 14.674], [8.962, 3.0, 15.954], [4.87, 10.167, 16.862], [6.628, 6.641, 16.798], [4.432, 0.874, 17.408], [7.438, 5.68, 14.238], [10.362, 7.884, 18.934], [8.564, 7.815, 17.062], [3.178, 3.993, 16.99], [8.886, 3.982, 14.97], [7.879, 2.408, 16.53], [9.528, 6.238, 15.338], [3.665, 8.224, 16.677], [1.353, 2.7, 20.168]]}, "structure_after_r2SCAN": {"cell_angstrom": [10.5, 10.5, 30.0], "elements": "O O O O O Si Si O O O O O O O Si O O Si O O O Si Si Si Si O O Si O O O Si O Si O O O O O O O Si O O O Si O Si O O Si Si O O Si O Si O O Si Si O O O Si O Si O O Si O Si O O O O Hf Hf O Hf Hf O O O O O O O O Hf O O Hf Hf O Hf O Hf Hf O O O Hf O Hf Hf O Hf O Hf O O O O Hf O Hf Hf O Hf O Hf O Hf O O O O O O O O O O O O O O O Hf Hf Hf O O O B O Ca O B O Ca O O O Ca B O B O O B O O Ca Ca O O O Ca B", "tags": "000100001100000111100001011101001111100100100110101111101101001110011110211212212211111222212122211111211222112122121222111211122212112221212112111111111111111111111111111", "positions_angstrom": [[8.595, 2.858, 5.377], [7.49, 2.323, 7.687], [4.572, 2.184, 7.971], [4.862, 6.331, 11.838], [8.938, 7.068, 8.628], [7.246, 3.088, 6.278], [4.482, 1.883, 6.382], [7.182, 4.684, 6.56], [7.985, 3.302, 11.948], [4.977, 0.086, 9.496], [0.291, 10.341, 8.041], [3.583, 8.041, 5.925], [9.866, 8.601, 6.335], [5.073, 6.066, 6.489], [10.054, 2.414, 5.979], [10.254, 4.684, 11.783], [2.189, 5.907, 12.132], [5.031, 1.7, 9.447], [3.985, 2.306, 10.514], [5.875, 2.416, 5.698], [7.478, 7.368, 6.526], [3.532, 6.531, 6.529], [8.811, 2.454, 8.609], [5.31, 7.803, 11.224], [6.568, 6.095, 7.063], [8.928, 3.748, 9.55], [2.5, 10.452, 10.413], [4.107, 2.363, 12.127], [2.935, 6.519, 8.049], [3.454, 4.937, 10.072], [10.207, 0.818, 5.641], [3.209, 9.513, 6.512], [3.852, 3.925, 12.51], [10.355, 8.918, 11.863], [1.176, 9.675, 12.415], [0.778, 1.713, 11.805], [8.991, 1.14, 9.508], [2.65, 5.409, 5.715], [6.499, 6.269, 8.684], [6.468, 2.152, 10.104], [4.184, 0.282, 6.137], [2.167, 3.931, 6.256], [1.015, 5.79, 9.771], [8.343, 9.506, 8.154], [10.048, 2.59, 7.589], [7.66, 6.782, 9.68], [5.658, 2.09, 12.622], [9.527, 10.202, 9.051], [8.116, 5.764, 10.83], [0.786, 3.398, 5.553], [3.617, 5.278, 11.649], [1.848, 0.564, 11.801], [9.949, 9.363, 10.355], [4.099, 8.258, 10.263], [0.755, 5.939, 11.368], [2.064, 4.099, 7.89], [3.638, 9.664, 9.598], [3.148, 1.185, 12.699], [1.741, 9.798, 5.917], [8.826, 4.341, 11.034], [8.673, 8.107, 7.359], [3.147, 9.31, 8.115], [0.068, 7.31, 11.814], [5.394, 8.905, 12.393], [8.176, 10.377, 13.324], [3.262, 2.797, 5.851], [2.335, 5.307, 8.961], [6.795, 7.868, 10.541], [7.744, 0.682, 11.98], [6.984, 2.048, 11.648], [9.097, 9.142, 12.856], [0.245, 10.005, 6.451], [3.935, 2.73, 24.44], [7.364, 0.094, 19.994], [4.477, 4.575, 18.626], [1.494, 2.73, 24.501], [5.825, 6.27, 15.124], [2.643, 4.479, 24.075], [9.143, 7.979, 22.486], [0.918, 9.941, 19.148], [0.055, 6.228, 22.976], [9.184, 9.734, 24.436], [4.925, 6.219, 20.864], [4.277, 1.981, 16.513], [9.807, 0.678, 18.538], [5.022, 9.714, 20.766], [1.718, 1.384, 19.404], [9.183, 2.733, 24.439], [6.742, 2.731, 24.494], [2.642, 0.979, 24.074], [6.423, 0.982, 22.675], [7.902, 2.85, 20.166], [7.889, 4.481, 24.068], [3.626, 4.477, 20.354], [1.494, 9.727, 24.499], [0.056, 2.731, 22.97], [9.146, 0.987, 22.483], [9.197, 0.666, 16.641], [3.633, 1.143, 20.46], [2.477, 9.527, 20.25], [2.511, 6.431, 20.003], [7.507, 10.215, 17.068], [2.642, 7.978, 24.076], [4.88, 2.714, 20.835], [0.841, 5.894, 18.96], [5.304, 6.231, 22.966], [6.419, 4.482, 22.677], [7.89, 7.98, 24.068], [6.788, 9.819, 14.044], [8.876, 1.171, 20.354], [3.895, 0.982, 22.489], [7.551, 8.186, 18.976], [6.743, 6.232, 24.492], [3.936, 9.734, 24.446], [8.985, 7.78, 20.361], [3.894, 7.985, 22.489], [3.811, 7.956, 20.413], [7.892, 0.982, 24.066], [1.171, 0.98, 22.685], [0.058, 9.729, 22.97], [10.355, 6.198, 20.844], [8.916, 4.49, 20.373], [1.59, 5.923, 17.099], [5.305, 2.731, 22.967], [10.218, 9.434, 16.141], [7.796, 6.108, 20.494], [10.527, 2.769, 20.68], [1.169, 4.482, 22.689], [1.496, 6.228, 24.507], [3.938, 6.231, 24.443], [10.112, 9.725, 20.772], [6.743, 9.732, 24.494], [4.036, 5.781, 15.631], [4.775, 8.091, 18.633], [9.14, 4.487, 22.484], [3.892, 4.485, 22.486], [9.184, 6.23, 24.448], [9.59, 5.013, 18.58], [1.171, 7.975, 22.687], [6.147, 9.703, 18.748], [5.304, 9.732, 22.971], [1.116, 6.126, 15.255], [1.617, 8.161, 15.325], [6.42, 7.982, 22.677], [10.25, 2.385, 16.019], [1.034, 9.028, 16.226], [5.259, 8.118, 14.614], [0.259, 2.841, 13.705], [1.693, 3.963, 19.226], [5.801, 8.93, 13.687], [2.441, 2.786, 21.037], [6.266, 1.164, 15.55], [1.791, 9.45, 17.302], [8.762, 0.822, 14.449], [4.578, 0.862, 18.669], [6.145, 6.126, 18.888], [8.65, 5.359, 14.754], [1.515, 4.438, 14.546], [9.047, 3.032, 15.881], [4.889, 10.194, 16.738], [6.727, 6.645, 16.718], [4.442, 0.893, 17.286], [7.491, 5.666, 14.133], [10.385, 7.906, 18.804], [8.633, 7.849, 17.0], [3.204, 4.016, 16.914], [8.984, 4.015, 14.898], [7.956, 2.462, 16.463], [9.578, 6.285, 15.216], [3.705, 8.234, 16.584], [1.391, 2.73, 20.059]]}, "run_times": ["melt and quench of 2 cells with the learned potential PET-MAD, 64 runs (171 atoms): 2,069 to 6,524 s each on 4 vCPUs (AMD EPYC, Intel Xeon).", "r²SCAN relaxation, 128 runs (171 atoms): 123 to 849 s each on 16 vCPUs (AMD EPYC, Intel Xeon).", "HSE06 single point, 4 runs (171 atoms): 473 to 707 s each on 16 vCPUs (AMD EPYC)."]}